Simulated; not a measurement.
{"material": "HfO2 with Mn on 3.12% of the cation sites and compensating vacancies on 1.56% of the O sites, stress-free", "wanted": "its permittivity, stiffness and piezoelectric constants", "series": ["HfO2 with 1 X on cation sites and 1 anion vacancy, in a cell of 32 formula units, stress-free: the element X changes", "Fluorite oxides with 1 Mn on cation sites and 1 anion vacancy, in a cell of 32 formula units, stress-free: the host changes", "HfO2 with n Mn on cation sites and n anion vacancies, in a cell of 32 formula units, stress-free: the number n changes"], "method": "Plane-wave PAW DFT in our DFT code, at 0 K, in a neutral periodic cell of 32 formula units, Hf31MnO63, with a smooth cutoff centred at 570 eV (510 in HSE06). Structures were searched with the learned potential PET-MAD, and relaxed on the forces of r²SCAN+rVV10. The cations are in one fixed quasi-random arrangement. Vacancies and guest anions are on the lowest sites that a search of each stress-free phase found. The search for the tetragonal phase leans against forms in which Hf and Zr lose their eighth bond, so such a form can lie lower. The cell's edges are relaxed and its angles held, but for the monoclinic one. The moments of Mn start high and parallel, and there is no Hubbard U. Values in r²SCAN, PBEsol, LDA and HSE06 are each relaxed again in that functional, on its own lattice. Gaps are between the last filled and the first empty level on four k-points that include Γ, after a search for lower electronic states. Optical permittivities and Born charges are by perturbation theory, on k-points that our DFT code refines. The ions' harmonic response, the stiffness and the Berry phases are by finite differences on the k-point (¼, ¼, ¼), and in HSE06 on those four points.", "definitions": "Permittivities are relative and at fixed strain, stiffnesses are at fixed field, and piezoelectric constants are the proper ones. All are those of one domain, with no part from moving walls, hopping defects or a change of phase. Axes 1, 2 and 3 are x, y and z, which lie along or near each cell's a, b and c. In the polar phase a is the long axis, and c points along the polarisation as counted from the fluorite structure. The tetragonal phase has a cell like the fluorite's, and its fourfold axis is that of its largest shift, which is usually a. d33f is along c, with the plane across it clamped. A mean is a third of the trace. The effective polar frequency is that at which one vibration with all the Born charges' strength would give the ions' part of the permittivity. The shifts are means along axis 3, for a field or a strain along it, and linearity is tested only there. Coordinations are Hoppe's effective ones.", "known_errors": ["Mean errors of r²SCAN+rVV10 against measurements at room temperature, with marks that were set beforehand: monoclinic and polar fluorites' static permittivity, 17% on 4 values (mark 25%); bulk yttria-stabilised zirconia's static permittivity, 21% on 4 values (mark 20%) and 44% on 1 change with doping, which misses; doped tetragonal and cubic films' static permittivity, 41% on 6 values (mark 25%), which misses; yttria-stabilised zirconia's optical permittivity, 9% on 1 value (mark 10%).", "For HfO2 and its alloys alone, the sizes were off by these amounts: static permittivity −31 to +145% (8 values).", "For ZrO2 and its alloys alone, the sizes were off by these amounts: static permittivity −11 to +27% (6 values); optical permittivity +9% (1 value).", "Laboratories differ by up to about half on these permittivities. Stiffnesses, piezoelectric constants, strained films and uncompensated vacancies weren't checked against measurements.", "Against denser k-meshes, in one or two doped cells, the semilocal permittivities, stiffnesses and e33 moved by 0.2% at most, and the shears' e by under 2%, but the one k-point splits tetragonal HfO2's two equal principal values by up to 6%.", "In 16 polar cells VASP, along our DFT code's patterns of shifts, differed on average by 2.9% in the ions' part of ε33, 3.7% in e33 and 0.6% in C33.", "In 3 doped hafnias, the standard deviation between two or three quasi-random arrangements was 0 to 2% in the monoclinic phase's mean static permittivity, 1 to 5% in the polar one's, 18 to 39% in the tetragonal one's and 7 to 43% in e33.", "In 5 doped zirconias, the standard deviation between two or three quasi-random arrangements was 0 to 1% in the monoclinic phase's mean static permittivity, 1 to 10% in the polar one's, 2 to 7% in the tetragonal one's and 3 to 32% in e33."], "doubts": ["Some of these results are doubtful; see the notes after them."], "phases": {"polar orthorhombic (Pca2₁)": {"mean_static_permittivity": {"r²SCAN+rVV10": 20.8, "r²SCAN": 21.4, "PBEsol": 22.2, "LDA": 21.1, "HSE06": 20.7}, "static_permittivity_11_22_33": {"r²SCAN+rVV10": [18.6, 22.1, 21.7], "r²SCAN": [19.1, 22.9, 22.3], "PBEsol": [19.8, 24.0, 22.8], "LDA": [18.9, 22.8, 21.5], "HSE06": [18.3, 21.9, 21.8]}, "mean_optical_permittivity": {"r²SCAN+rVV10": 4.72, "r²SCAN": 4.69, "PBEsol": 5.15, "LDA": 5.18, "HSE06": 4.39}, "e33_C_per_m2": {"r²SCAN+rVV10": -1.26, "r²SCAN": -1.15, "PBEsol": -1.22, "LDA": -1.36, "HSE06": -1.16}, "e31_C_per_m2": {"r²SCAN+rVV10": -1.43, "r²SCAN": -1.69, "PBEsol": -1.45, "LDA": -1.18, "HSE06": -1.71}, "e32_C_per_m2": {"r²SCAN+rVV10": -1.41, "r²SCAN": -1.42, "PBEsol": -1.38, "LDA": -1.35, "HSE06": -1.37}, "e15_C_per_m2": {"r²SCAN+rVV10": -0.21, "r²SCAN": -0.27, "PBEsol": -0.21, "LDA": -0.15, "HSE06": -0.28}, "e24_C_per_m2": {"r²SCAN+rVV10": 0.6, "r²SCAN": 0.59, "PBEsol": 0.64, "LDA": 0.68, "HSE06": 0.51}, "d33_pm_per_V": {"r²SCAN+rVV10": -1.8, "r²SCAN": -1.3, "PBEsol": -1.7, "LDA": -2.3, "HSE06": -1.4}, "d31_pm_per_V": {"r²SCAN+rVV10": -2.3, "r²SCAN": -3.4, "PBEsol": -2.5, "LDA": -1.3, "HSE06": -3.6}, "d32_pm_per_V": {"r²SCAN+rVV10": -2.1, "r²SCAN": -1.9, "PBEsol": -2.1, "LDA": -2.0, "HSE06": -1.7}, "d15_pm_per_V": {"r²SCAN+rVV10": -2.3, "r²SCAN": -3.2, "PBEsol": -2.6, "LDA": -1.6, "HSE06": -3.4}, "d24_pm_per_V": {"r²SCAN+rVV10": 6.6, "r²SCAN": 6.6, "PBEsol": 7.6, "LDA": 7.7, "HSE06": 5.5}, "d33f_pm_per_V": {"r²SCAN+rVV10": -3.17, "r²SCAN": -2.87, "PBEsol": -3.22, "LDA": -3.44, "HSE06": -2.86}, "C11_C22_C33_GPa": {"r²SCAN+rVV10": [395, 400, 399], "r²SCAN": [373, 399, 400], "PBEsol": [374, 380, 380], "LDA": [410, 399, 395], "HSE06": [366, 405, 406]}, "C23_C13_C12_GPa": {"r²SCAN+rVV10": [132, 119, 152], "r²SCAN": [130, 110, 141], "PBEsol": [127, 116, 145], "LDA": [136, 132, 164], "HSE06": [130, 106, 139]}, "C44_C55_C66_GPa": {"r²SCAN+rVV10": [91, 91, 130], "r²SCAN": [90, 85, 125], "PBEsol": [84, 84, 122], "LDA": [88, 92, 131], "HSE06": [92, 83, 124]}, "Hill_bulk_and_shear_moduli_GPa": {"r²SCAN+rVV10": [222, 113], "r²SCAN": [215, 110], "PBEsol": [212, 106], "LDA": [230, 112], "HSE06": [213, 111]}, "gap_eV": {"r²SCAN+rVV10": 2.15, "r²SCAN": 2.26, "PBEsol": 1.5, "LDA": 1.14, "HSE06": 3.87}, "lattice_constants_A": {"r²SCAN+rVV10": [5.227, 5.015, 5.056], "r²SCAN": [5.242, 5.028, 5.072], "PBEsol": [5.224, 5.014, 5.054], "LDA": [5.177, 4.973, 5.009], "HSE06": [5.241, 5.033, 5.075]}, "what_explains_them_in_r²SCAN+rVV10": {"volume_per_cation_site_A3": 33.13, "density_g_per_cm3": 10.331, "by_element": {"Mn": {"coordination": 5.6, "bond_A": 2.162, "bader_charge_e": 1.5, "mean_born_charge_e": 2.45, "shift_against_O_pm_per_MV_per_cm": 0.97, "shift_against_O_pm_per_percent_of_strain": -1.95}, "Hf": {"coordination": 6.7, "bond_A": 2.128, "bader_charge_e": 2.73, "mean_born_charge_e": 5.18, "shift_against_O_pm_per_MV_per_cm": 0.69, "shift_against_O_pm_per_percent_of_strain": -0.94}, "O": {"coordination": 3.4, "bond_A": 2.128, "bader_charge_e": -1.37, "mean_born_charge_e": -2.59}}, "largest_shear_stress_that_the_held_shape_leaves_GPa": 0.5, "anions'_mean_polar_shift_A": 0.277, "moment_muB": 5.0, "vacancies'_and_guest_anions'_sites": [{"what": "anion vacancy", "bonded_sites": ["Hf", "Hf", "Mn"], "nearest_dopant_A": 2.0}], "effective_polar_frequency_per_cm": 309, "ions'_part_of_the_permittivity_33": {"linear": 17.0, "between fields of ±1 MV/cm": 17.0}, "with_the_ions_clamped": {"e33_C_per_m2": 0.59, "C33_GPa": 445}, "ions'_part_of_e33_C_per_m2": {"linear": -1.86, "between strains of ±0.5%": -1.86}}}, "tetragonal (P4₂/nmc)": {"mean_static_permittivity": {"r²SCAN+rVV10": 82.0, "r²SCAN": 31.1, "PBEsol": 39.7, "LDA": 58.0}, "static_permittivity's_principal_values": {"r²SCAN+rVV10": [18.8, 81.3, 145.8], "r²SCAN": [19.7, 34.6, 39.0], "PBEsol": [20.8, 44.2, 54.1], "LDA": [19.2, 74.1, 80.6]}, "mean_optical_permittivity": {"r²SCAN+rVV10": 4.73, "r²SCAN": 4.67, "PBEsol": 5.14, "LDA": 5.23}, "gap_eV": {"r²SCAN+rVV10": 2.82, "r²SCAN": 2.86, "PBEsol": 1.95, "LDA": 1.77}, "lattice_constants_A": {"r²SCAN+rVV10": [5.166, 5.057, 5.055], "r²SCAN": [5.208, 5.081, 5.069], "PBEsol": [5.158, 5.074, 5.054], "LDA": [5.093, 5.006, 5.006]}, "share_of_Hf_and_Zr_with_eight_bonds_of_those_that_vacancies_allow": {"r²SCAN+rVV10": 0.81, "r²SCAN": 0.33, "PBEsol": 0.66, "LDA": 1.0}, "no_value": {"r²SCAN+rVV10": "It's unstable against some strain, so nothing that rests on its stiffness is given.", "HSE06": "It distorted past our own limits for counting it as that phase. It ended 0.30 Å rms from the pure tetragonal phase, with 0 atoms over 0.7 Å from its sites, and 34% of the way to the antipolar phase."}, "what_explains_them_in_r²SCAN+rVV10": {"volume_per_cation_site_A3": 33.02, "density_g_per_cm3": 10.367, "by_element": {"Mn": {"coordination": 4.9, "bond_A": 2.138, "bader_charge_e": 1.51, "mean_born_charge_e": 2.5, "shift_against_O_pm_per_MV_per_cm": 16.93}, "Hf": {"coordination": 6.6, "bond_A": 2.132, "bader_charge_e": 2.74, "mean_born_charge_e": 5.23, "shift_against_O_pm_per_MV_per_cm": 14.12}, "O": {"coordination": 3.3, "bond_A": 2.133, "bader_charge_e": -1.37, "mean_born_charge_e": -2.61}}, "largest_shear_stress_that_the_held_shape_leaves_GPa": 0.6, "anions'_mean_tetragonal_shift_along_a_b_c_A": [0.27, 0.01, 0.01], "moment_muB": 5.0, "vacancies'_and_guest_anions'_sites": [{"what": "anion vacancy", "bonded_sites": ["Hf", "Hf", "Hf", "Mn"], "nearest_dopant_A": 2.1}], "effective_polar_frequency_per_cm": 141, "ions'_part_of_the_permittivity_33": {"linear": 78.9, "between fields of ±1 MV/cm": 328.8}}}, "monoclinic (P2₁/c)": {"mean_static_permittivity": {"r²SCAN+rVV10": 17.1, "r²SCAN": 17.5, "PBEsol": 18.1, "LDA": 17.3, "HSE06": 16.8}, "static_permittivity's_principal_values": {"r²SCAN+rVV10": [14.3, 17.9, 19.1], "r²SCAN": [14.7, 18.2, 19.5], "PBEsol": [15.2, 18.8, 20.3], "LDA": [14.4, 18.0, 19.5], "HSE06": [14.4, 17.4, 18.6]}, "mean_optical_permittivity": {"r²SCAN+rVV10": 4.56, "r²SCAN": 4.53, "PBEsol": 4.95, "LDA": 4.99, "HSE06": 4.23}, "Hill_bulk_and_shear_moduli_GPa": {"r²SCAN+rVV10": [194, 100]}, "gap_eV": {"r²SCAN+rVV10": 2.26, "r²SCAN": 2.42, "PBEsol": 1.55, "LDA": 1.14, "HSE06": 4.13}, "lattice_constants_A": {"r²SCAN+rVV10": [5.266, 5.096, 5.177], "r²SCAN": [5.296, 5.119, 5.177], "PBEsol": [5.274, 5.102, 5.171], "LDA": [5.224, 5.057, 5.131], "HSE06": [5.303, 5.132, 5.172]}, "what_explains_them_in_r²SCAN+rVV10": {"angles_deg": [90.0, 90.0, 99.4], "volume_per_cation_site_A3": 34.27, "density_g_per_cm3": 9.988, "by_element": {"Mn": {"coordination": 5.7, "bond_A": 2.163, "bader_charge_e": 1.51, "mean_born_charge_e": 2.42, "shift_against_O_pm_per_MV_per_cm": 0.54}, "Hf": {"coordination": 6.7, "bond_A": 2.123, "bader_charge_e": 2.72, "mean_born_charge_e": 5.12, "shift_against_O_pm_per_MV_per_cm": 0.49}, "O": {"coordination": 3.4, "bond_A": 2.125, "bader_charge_e": -1.36, "mean_born_charge_e": -2.56}}, "largest_shear_stress_that_the_held_shape_leaves_GPa": 0.3, "moment_muB": 5.0, "vacancies'_and_guest_anions'_sites": [{"what": "anion vacancy", "bonded_sites": ["Hf", "Hf", "Mn"], "nearest_dopant_A": 2.1}], "effective_polar_frequency_per_cm": 345, "ions'_part_of_the_permittivity_33": {"linear": 13.2, "between fields of ±1 MV/cm": 13.2}}}}, "changes": {"from": "HfO2, stress-free", "the polar phase's mean static permittivity": {"r²SCAN+rVV10": -0.1, "r²SCAN": -0.2, "PBEsol": -0.1, "LDA": 0.0, "HSE06": -0.1, "methods_agree_on_the_sign": "too close to tell"}, "the polar phase's e33, in C/m²": {"r²SCAN+rVV10": 0.14, "r²SCAN": 0.12, "PBEsol": 0.12, "LDA": 0.11, "HSE06": 0.14, "methods_agree_on_the_sign": "yes"}, "the polar phase's d33 with its plane clamped, in pm/V": {"r²SCAN+rVV10": 0.25, "r²SCAN": 0.23, "PBEsol": 0.2, "LDA": 0.2, "HSE06": 0.25, "methods_agree_on_the_sign": "yes"}, "the tetragonal phase's mean static permittivity": {"r²SCAN+rVV10": 2.4, "r²SCAN": -91.0, "PBEsol": -45.7, "LDA": 1.8, "methods_agree_on_the_sign": "no"}, "the monoclinic phase's mean static permittivity": {"r²SCAN+rVV10": -0.2, "r²SCAN": -0.1, "PBEsol": -0.1, "LDA": -0.2, "HSE06": -0.2, "methods_agree_on_the_sign": "too close to tell"}}, "r²SCAN+rVV10_structure_of_the_polar_phase": {"cell_A": [[10.454, 0.0, 0.0], [0.0, 10.029, 0.0], [0.0, 0.0, 10.113]], "fractional_positions": {"Mn": "0.9760 0.9818 0.9892", "Hf": "0.9825 0.9911 0.5028; 0.0149 0.7609 0.7536; 0.0151 0.7606 0.2493; 0.9838 0.4876 0.9981; 0.9823 0.4955 0.5035; 0.0156 0.2576 0.7478; 0.0102 0.2658 0.2665; 0.7679 0.9900 0.7505; 0.7710 0.9902 0.2468; 0.7349 0.7593 0.0018; 0.7332 0.7603 0.5003; 0.7662 0.4903 0.7514; 0.7658 0.4933 0.2487; 0.7359 0.2540 0.0011; 0.7318 0.2571 0.5000; 0.4826 0.9892 0.0010; 0.4822 0.9902 0.5005; 0.5168 0.7590 0.7501; 0.5161 0.7605 0.2516; 0.4889 0.4943 0.9986; 0.4833 0.4916 0.4983; 0.5184 0.2581 0.7486; 0.5175 0.2574 0.2499; 0.2634 0.9880 0.7542; 0.2627 0.9893 0.2520; 0.2312 0.7600 0.0016; 0.2320 0.7592 0.5008; 0.2659 0.4951 0.7472; 0.2660 0.4917 0.2459; 0.2508 0.2628 0.9889; 0.2352 0.2584 0.4991", "O": "0.8636 0.8484 0.8712; 0.8818 0.8532 0.6243; 0.8676 0.8567 0.3766; 0.8746 0.8425 0.1287; 0.9352 0.5857 0.8192; 0.8147 0.5901 0.5704; 0.9327 0.5895 0.3206; 0.8145 0.5833 0.0649; 0.8686 0.3506 0.8761; 0.8819 0.3552 0.6253; 0.8657 0.3567 0.3780; 0.8883 0.3522 0.1277; 0.9329 0.0884 0.8036; 0.8128 0.0872 0.5651; 0.9354 0.0901 0.3206; 0.8288 0.0939 0.0732; 0.6155 0.8950 0.8766; 0.6315 0.8951 0.6255; 0.6168 0.8955 0.3755; 0.6311 0.8977 0.1253; 0.6821 0.6586 0.8189; 0.5645 0.6614 0.5671; 0.6830 0.6605 0.3189; 0.5660 0.6616 0.0715; 0.6187 0.3940 0.8744; 0.6327 0.3950 0.6245; 0.6162 0.3949 0.3743; 0.6365 0.3926 0.1243; 0.6823 0.1584 0.8207; 0.5648 0.1600 0.5692; 0.6845 0.1606 0.3176; 0.5657 0.1585 0.0692; 0.3675 0.8541 0.8767; 0.3809 0.8553 0.6269; 0.3667 0.8540 0.3765; 0.3824 0.8552 0.1260; 0.4342 0.5903 0.8183; 0.3160 0.5899 0.5681; 0.4319 0.5882 0.3160; 0.3143 0.5846 0.0658; 0.3722 0.3586 0.8698; 0.3836 0.3546 0.6224; 0.3649 0.3551 0.3711; 0.3892 0.3561 0.1208; 0.4287 0.0937 0.8245; 0.3143 0.0897 0.5716; 0.4319 0.0897 0.3201; 0.3050 0.0896 0.0703; 0.1191 0.8918 0.8767; 0.1308 0.8964 0.6268; 0.1162 0.8947 0.3781; 0.1343 0.8893 0.1300; 0.1829 0.6602 0.8197; 0.0661 0.6616 0.5717; 0.1842 0.6588 0.3209; 0.0695 0.6494 0.0755; 0.1214 0.3950 0.8755; 0.1339 0.3951 0.6242; 0.1159 0.3995 0.3756; 0.1326 0.3599 0.1224; 0.1791 0.1581 0.8266; 0.0651 0.1642 0.5644; 0.1792 0.1601 0.3166"}}, "notes_on_the_results": {"doubts": ["In r²SCAN and PBEsol the tetragonal cell has distorted with the cell's own period, and only 33 to 66% of the Hf and Zr that could have eight bonds keep them. That can halve its permittivity. The other methods are in a less distorted form.", "In r²SCAN+rVV10 the tetragonal cell would deform if it were wholly free, so its permittivity is only that of a held cell. The other methods weren't tested for that.", "The tetragonal phase's ions don't respond linearly to fields of ±1 MV/cm in r²SCAN+rVV10, so its linear values may hold only for much smaller ones.", "The methods disagree widely on the tetragonal phase's mean static permittivity: from 31.1 to 82.0."]}, "run_times": ["one phase's search with PET-MAD, and its r²SCAN+rVV10 relaxations in our DFT code, 6 runs (95 atoms): 945 to 2,471 s each on 8 vCPUs (AMD EPYC).", "r²SCAN+rVV10 relaxations and responses to fields and strains, for 3 phases, in our DFT code (95 atoms): 11,837 s on 16 vCPUs (AMD EPYC).", "the phases relaxed again in r²SCAN, in our DFT code, with steps from PET-MAD (95 atoms): 718 s on 8 vCPUs (AMD EPYC).", "r²SCAN relaxations and responses to fields and strains, for 3 phases, in our DFT code (95 atoms): 5,382 s on 16 vCPUs (AMD EPYC).", "the phases relaxed again in PBEsol, in our DFT code, with steps from PET-MAD (95 atoms): 457 s on 8 vCPUs (AMD EPYC).", "PBEsol relaxations and responses to fields and strains, for 3 phases, in our DFT code (95 atoms): 3,135 s on 16 vCPUs (AMD EPYC).", "the phases relaxed again in LDA, in our DFT code, with steps from PET-MAD (95 atoms): 291 s on 8 vCPUs (AMD EPYC).", "LDA relaxations and responses to fields and strains, for 3 phases, in our DFT code (95 atoms): 3,334 s on 16 vCPUs (AMD EPYC).", "HSE06 relaxations and responses to fields and strains, for 3 phases, in our DFT code (95 atoms): 995 s on one H200."]}